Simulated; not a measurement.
{"formula": "Ti4CoRh3", "space_group": "P4/mmm", "property": "relaxed structure and formation energy", "method": {"name": "r²SCAN", "program": "dft", "known_error": "On magnetic metals in our tests, it missed measured formation enthalpies by 0.08 eV per atom and volumes by 2% on average. Its competing phases and elements may have used any of our builds. Put on one zero, their energies agreed within 0.13 meV per atom in nine of ten, but about one magnetic run in fifty ended in another state."}, "notes": ["A learned potential took the relaxation's first steps, and DFT finished it. No distortion of lower symmetry was looked for, except any that an order of spins or orbitals brings, so the crystal may be unstable against one.", "The hull is built from a list of measured and predicted phases of these elements, in the same method. Most of those were relaxed by a learned potential and then loosely by DFT, which in a few left the potential's cell as it was.", "In our tests the cohesive energies of 22 transition metals missed by 0.4 eV per atom on average, and a compound carries its elements' errors in proportion.", "The states at the Fermi level are averaged over about 0.1 eV.", "A label such as Ti1 counts that element's sites, in the structure's order.", "The formation energy is relative to ω-Ti (lower in r²SCAN than its usual form), ferromagnetic fcc Co (lower in r²SCAN than its usual form) and fcc Rh.", "Our list of phases has no other structure of this formula, so none was compared.", "r²SCAN puts the magnetic metals Cr, Fe and Co too low in energy beside many of their compounds, so one that has been made can seem unstable, most of all where that element is among its competing phases. In our tests, the formation energies of CoSb, Co₂P, Zr₂Co, HfCo₂, FeGe, FeSi and Cr₃Si lay about 0.1 to 0.2 eV per atom above measured ones, but those of Pt's alloys with Cr or Fe (CrPt₃, FePt, FePt₃ and Fe₃Pt) lay about as far below.", "r²SCAN can give a metal moments that are too large, or that the real one lacks, and can choose the wrong order."], "values": {"formation_energy_eV_per_atom": -0.697, "energy_above_hull_meV_per_atom": 16, "cohesive_energy_eV_per_atom": 5.67, "band_gap_eV": 0.0, "states_at_fermi_level_per_eV_per_atom": 0.89, "unenhanced_sommerfeld_coefficient_mJ_per_K2_per_mol_of_atoms": 2.1, "density_g_per_cm3": 8.07, "volume_Å3_per_atom": 14.38, "magnetic_order": "ferromagnetic", "kind_of_order_is_decided_in_this_method": true, "net_moment_μB_per_formula_unit": 0.71, "dimensions_of_bonding": 3, "is_polar": false, "nearest_neighbours_Å": {"Ti–Co": 2.58, "Ti–Rh": 2.66}, "neighbours": {"Ti1": "4 Co at 2.58 Å, 4 Rh at 2.66 Å and 6 Ti (4 at 2.98, 1 at 3.00 and 1 at 3.32 Å)", "Ti2": "8 Rh (4 at 2.69 and 4 at 2.70 Å) and 6 Ti (4 at 2.98, 1 at 3.32 and 1 at 3.35 Å)", "Co": "8 Ti at 2.58 Å and 4 Co at 2.98 Å", "Rh1": "8 Ti at 2.69 Å and 4 Rh at 2.98 Å", "Rh2": "8 Ti (4 at 2.66 and 4 at 2.70 Å) and 4 Rh at 2.98 Å"}, "shortest_distances_of_other_pairs_Å": {"Co–Rh": 3.12}, "lowest_mixture_of_other_formulas": [{"formula": "TiRh", "space_group": "Cmcm", "share_of_atoms": 0.75, "formation_energy_eV_per_atom": -0.814, "structure_is_by_analogy": true}, {"formula": "TiCo", "space_group": "Pm-3m", "share_of_atoms": 0.25, "formation_energy_eV_per_atom": -0.408, "structure_is_from": "the Materials Project"}], "energy_above_that_mixture_meV_per_atom": 16}, "structure": {"cell": {"a": 2.976, "c": 12.991}, "sites": [["Ti", "2g", 0, 0, 0.1153], ["Ti", "2g", 0, 0, 0.371], ["Co", "1c", 0.5, 0.5, 0], ["Rh", "1d", 0.5, 0.5, 0.5], ["Rh", "2h", 0.5, 0.5, 0.2403]], "relaxed_in": "r²SCAN", "before_relaxation": {"source": "a calculated one from the Alexandria database", "space_group": "P4/mmm", "cell": {"a": 2.96, "c": 13.279}, "sites": [["Ti", "2g", 0, 0, 0.1138], ["Ti", "2g", 0, 0, 0.3701], ["Co", "1c", 0.5, 0.5, 0], ["Rh", "1d", 0.5, 0.5, 0.5], ["Rh", "2h", 0.5, 0.5, 0.2399]]}}, "run_times": {"relaxation_and_ground_state": ["The learned potential PET-OMat, first guess at the structure, which DFT may not use (8 atoms): 7 s on 4 vCPUs (AMD EPYC).", "r²SCAN single point, 11 runs: from 10 s (8 atoms, 72 k-points, spin-polarised) to 47 s (8 atoms, 1,024 k-points, spin-polarised) on 4 vCPUs (AMD EPYC), summing to 5.0 min.", "r²SCAN single point, 6 runs (spin-polarised): from 18 s (16 atoms, 200 k-points, light settings) to 96 s (32 atoms, 256 k-points) on 16 vCPUs (AMD EPYC), summing to 4.4 min.", "r²SCAN relaxation, 4 runs (spin-polarised): from 16 s (8 atoms, 324 k-points, 6 steps) to 80 s (32 atoms, 108 k-points, 5 steps) on 16 vCPUs (AMD EPYC), summing to 2.5 min.", "r²SCAN single point with band energies (8 atoms, 1,024 k-points, bands at 207 k-points, spin-polarised): 22 s on 16 vCPUs (AMD EPYC).", "Together these used 2.3 vCPU-hours."]}}